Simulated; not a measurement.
{"formula": "C12H18O5", "space_group": "Pc", "property": "orbital make-up of the electronic states", "method": {"name": "r²SCAN+rVV10, with Löwdin's projections of the states", "program": "our DFT code", "known_error": "In our tests on 61 crystals, our DFT code and VASP agreed within 0.05 eV on a centre and 1 point on a share nine times in ten, but another choice of orbitals often changes a share by 10 to 60% of itself, and typically moves a centre by 0.1 eV, or by 0.3 for an early metal's d and 0.7 for a metal's p."}, "notes": ["Our DFT code projects the states on free atoms' orbitals, made orthogonal by Löwdin's method, and our own script averages over energy, so counts and shares are approximate.", "A shell's centre is the mean energy of the middle 80% of its filled states, over all its element's atoms, and its marks are the means around their 10% and 90% points. Its count includes its share of the bonds, so a formally empty shell has one too.", "What a shell has below the lowest energy that is counted, as in the 2s bands of N, O and F, is left out, so its count can be short.", "Energies are from the valence-band top, and states are counted down to −12 eV. A shell may have gaps between its marks, so its centre is a mean and needn't be a level. Weight in a distant band can pull a mark far out, and the centre too.", "The shares of the highest filled and the lowest empty state are means over any states that are degenerate with them. Those within 0.3 eV can differ, since a flatter band nearby can outweigh that state.", "The rest of the states lies in shells that aren't named, such as most elements' outer s, or in no orbital, as between the atoms.", "The remaining notes are on the crystal's structure and ground state.", "In a crystal of molecules, the gap in r²SCAN+rVV10 was typically 35 to 45% narrower than by G₀W₀ in our tests."], "values": {"filled_shells": {"C 2p": {"electrons_per_atom": 2.7, "centre_eV": -4.86, "lower_mark_eV": -8.3, "upper_mark_eV": -2.0}, "H 1s": {"electrons_per_atom": 0.7, "centre_eV": -4.81, "lower_mark_eV": -9.0, "upper_mark_eV": -2.7}, "O 2p": {"electrons_per_atom": 4.6, "centre_eV": -3.46, "lower_mark_eV": -7.5, "upper_mark_eV": -0.3}}, "shares_within_0.3_eV_of_the_valence_band_top_percent": {"O 2p": 66, "C 2p": 29, "H 1s": 3, "the rest": 3}, "shares_within_0.3_eV_of_the_conduction_band_bottom_percent": {"C 2p": 55, "O 2p": 31, "H 1s": 9, "the rest": 6}, "shares_of_the_highest_filled_state_percent": {"O 2p": 65, "C 2p": 30, "H 1s": 3, "the rest": 2}, "shares_of_the_lowest_empty_state_percent": {"C 2p": 54, "O 2p": 31, "H 1s": 10, "the rest": 5}}, "structure": {"cell": {"a": 7.461, "b": 8.57, "c": 11.672, "beta": 129.67}, "sites": [["C", "2a", 0, 0.0088, 0], ["C", "2a", 0.0107, 0.2665, 0.1116], ["C", "2a", 0.0318, 0.1056, 0.904], ["C", "2a", 0.0604, 0.3475, 0.0154], ["C", "2a", 0.2379, 0.0553, 0.6346], ["C", "2a", 0.232, 0.4809, 0.097], ["C", "2a", 0.3833, 0.1307, 0.6024], ["C", "2a", 0.6218, 0.3865, 0.0255], ["C", "2a", 0.7598, 0.2253, 0.4786], ["C", "2a", 0.8442, 0.1327, 0.4122], ["C", "2a", 0.8808, 0.3773, 0.1366], ["C", "2a", 0.8853, 0.1103, 0.0456], ["H", "2a", 0.1218, 0.0424, 0.8732], ["H", "2a", 0.1811, 0.2474, 0.2202], ["H", "2a", 0.1728, 0.4363, 0.6375], ["H", "2a", 0.2457, 0.4608, 0.52], ["H", "2a", 0.2764, 0.187, 0.4933], ["H", "2a", 0.4035, 0.4373, 0.1914], ["H", "2a", 0.484, 0.0386, 0.6012], ["H", "2a", 0.5033, 0.2143, 0.6896], ["H", "2a", 0.5478, 0.2912, 0.0459], ["H", "2a", 0.5581, 0.3745, 0.9121], ["H", "2a", 0.5625, 0.4958, 0.0388], ["H", "2a", 0.6032, 0.1683, 0.4483], ["H", "2a", 0.7154, 0.3427, 0.4323], ["H", "2a", 0.7039, 0.1292, 0.9471], ["H", "2a", 0.8828, 0.4494, 0.8237], ["H", "2a", 0.8611, 0.1406, 0.802], ["H", "2a", 0.8843, 0.05, 0.1275], ["H", "2a", 0.8874, 0.2292, 0.6001], ["O", "2a", 0.1704, 0.2387, 0.9852], ["O", "2a", 0.3043, 0.0451, 0.7602], ["O", "2a", 0.7904, 0.1662, 0.2927], ["O", "2a", 0.8471, 0.3972, 0.8824], ["O", "2a", 0.9934, 0.4592, 0.2486]], "relaxed_in": "r²SCAN+rVV10", "starting_structure": "a measured one from the Crystallography Open Database"}, "ground_state": {"method": "r²SCAN+rVV10", "program": "our DFT code", "energy_above_hull_meV_per_atom": 170, "magnetic_order": "none"}, "notes_on_the_results": {"notes": ["The remaining notes are on the crystal's structure and ground state.", "Its volume ends 6% smaller than in the measured structure from which it began. The calculation leaves out thermal and zero-point expansion."]}, "run_times": {"this_property": ["Our DFT code, r²SCAN+rVV10 single point with density of states (70 atoms, 36 k-points, 392-point k-mesh for the density of states): 3.8 min on 16 vCPUs (Intel Xeon)."]}}